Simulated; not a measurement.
{"formula": "Tl2Ba2CuO6", "space_group": "I4/mmm", "property": "relaxed structure and formation energy", "method": {"name": "r²SCAN", "program": "our DFT code", "known_error": "On oxides and halides in our tests, it missed measured formation enthalpies by 0.07 eV per atom and volumes by 1% on average. Its competing phases and elements may have used one too. Put on one zero, their energies agreed within 0.13 meV per atom in nine of ten, but about one magnetic run in fifty ended in another state."}, "notes": ["A learned potential took the relaxation's first steps, and DFT finished it. No distortion of lower symmetry was looked for, except any that an order of spins or orbitals brings, so the crystal may be unstable against one.", "The values with spin–orbit coupling rest on a further run, with no atom moved and the spins started along c. All the others leave it out. In our tests on six compounds, our DFT code and VASP differed by 0.01 eV per atom on average in the coupling's effect on the formation energy.", "The hull is built from a list of measured and predicted phases of these elements, in the same method. Most of those were relaxed by a learned potential and then loosely by DFT, which in a few left the potential's cell as it was.", "In our tests the cohesive energies of 22 transition metals missed by 0.4 eV per atom on average, and a compound carries its elements' errors in proportion.", "Without spin–orbit coupling, which lowers free atoms of Tl, Pb, Bi and Po, the cohesive energy is too high.", "A label such as O1 counts that element's sites, in the structure's order.", "r²SCAN binds monovalent Cu in oxides too weakly against divalent Cu and the metal, by about 0.1 eV for each Cu atom in our test against measurement. So it makes Cu₂O unstable against CuO and Cu, though the real one is stable.", "Without a U, r²SCAN can turn an insulating oxide or halide with moments into a metal.", "r²SCAN can give a metal moments that are too large, or that the real one lacks, and can choose the wrong order."], "caution": "Some of these results are doubtful; see the notes after them.", "values": {"formation_energy_eV_per_atom": -1.596, "energy_above_hull_meV_per_atom": 0, "cohesive_energy_eV_per_atom": 4.25, "band_gap_eV": 0.0, "states_at_fermi_level_per_eV_per_atom": 0.06, "unenhanced_sommerfeld_coefficient_mJ_per_K2_per_mol_of_atoms": 0.15, "density_g_per_cm3": 7.95, "volume_Å3_per_atom": 16.0, "magnetic_order": "antiferromagnetic", "kind_of_order_is_decided_in_this_method": true, "net_moment_μB_per_formula_unit": 0.0, "formation_energy_with_spin_orbit_eV_per_atom": -1.585, "band_gap_with_spin_orbit_eV": 0.0, "states_at_fermi_level_with_spin_orbit_per_eV_per_atom": 0.06, "dimensions_of_bonding": 3, "is_polar": false, "nearest_neighbours_Å": {"Cu–O": 1.93, "Tl–O": 1.99, "Ba–O": 2.71}, "neighbours": {"Tl": "6 O (1 at 1.99, 1 at 2.04 and 4 at 2.74 Å, the nearest two 180° apart)", "Ba": "9 O (4 at 2.71, 4 at 2.87 and 1 at 3.08 Å)", "Cu": "6 O (4 at 1.93 and 2 at 2.77 Å) [CuO₄ square]", "O1": "2 Cu at 1.93 Å (180° apart) and 4 Ba at 2.71 Å", "O2": "1 Tl at 1.99 Å, 1 Cu at 2.77 Å and 4 Ba at 2.87 Å", "O3": "5 Tl (1 at 2.04 and 4 at 2.74 Å) and 1 Ba at 3.08 Å"}, "shortest_distances_of_other_pairs_Å": {"Ba–Cu": 3.33, "Tl–Tl": 3.55, "Ba–Ba": 3.81, "Cu–Cu": 3.86, "Tl–Ba": 3.96}, "lowest_mixture_of_other_formulas": [{"formula": "Tl2BaO4", "space_group": "Pnma", "share_of_atoms": 0.636, "formation_energy_eV_per_atom": -1.443, "structure_is_from": "the Materials Project"}, {"formula": "BaCuO2", "space_group": "Cmcm", "share_of_atoms": 0.364, "formation_energy_eV_per_atom": -1.864, "structure_is_from": "the Materials Project"}], "energy_above_that_mixture_meV_per_atom": 0}, "measured": ["Measured at an unlisted temperature, in space group Cmce: a = 5.465 Å, b = 23.246 Å and c = 5.497 Å (Parise et al., Journal of Solid State Chemistry 76, 432, 1988; COD 1530546). The relaxed volume is 0.9% larger. The relaxed crystal is more symmetric than the measured one: its cell's shape differs by strains of up to 1.2%, and its atoms are displaced by up to 0.25 Å. The measured crystal has twice as many atoms in its primitive cell.", "Measured: density 8.06 g/cm³.", "Measured on Ba2Tl2CuO6 (Cmce): volume 15.87 Å³/atom (diffraction)."], "structure": {"cell": {"a": 3.864, "c": 23.587}, "sites": [["Tl", "4e", 0, 0, 0.2021], ["Ba", "4e", 0, 0, 0.4193], ["Cu", "2a", 0, 0, 0], ["O", "4c", 0, 0.5, 0], ["O", "4e", 0, 0, 0.1176], ["O", "4e", 0, 0, 0.2886]], "relaxed_in": "r²SCAN", "before_relaxation": {"source": "a calculated one from the Materials Project", "space_group": "I4/mmm", "cell": {"a": 3.907, "c": 23.972}, "sites": [["Tl", "4e", 0, 0, 0.2023], ["Ba", "4e", 0, 0, 0.4188], ["Cu", "2a", 0, 0, 0], ["O", "4c", 0, 0.5, 0], ["O", "4e", 0, 0, 0.1178], ["O", "4e", 0, 0, 0.2888]]}}, "notes_on_the_results": {"notes": ["The states at the Fermi level are averaged over about 0.1 eV. Its bands overlap so little that this average may be what gives it most of them, so they and the Sommerfeld coefficient are only rough.", "The formation energy is relative to hcp Tl, bcc Ba, fcc Cu and O₂ molecules.", "Another structure of this formula, a measured one (COD 1530546) in space group Cmce, lies 2 meV per atom below the crystal, which counts as a tie, and has nearly the same volume.", "The relaxed crystal is itself among the listed phases, one from the Materials Project, and the Materials Project or the COD lists a sample in its space group.", "It has no gap, as the valence and conduction bands overlap, by at least 0.12 eV.", "With spin–orbit coupling it has no gap, as the valence and conduction bands overlap by at least 0.09 eV. Without it there is none, as they overlap by at least 0.12 eV. The two overlaps come from different k-points, so a change in them needn't all be the coupling's."]}, "run_times": {"relaxation_and_ground_state": ["Our DFT code, r²SCAN single point, 7 runs: from 6 s (11 atoms, 144 k-points, light settings) to 22 s (22 atoms, 72 k-points, spin-polarised, light settings) on 4 vCPUs (AMD EPYC), summing to 88 s.", "Our DFT code, r²SCAN single point, 9 runs (spin-polarised): from 9 s (22 atoms, 72 k-points, light settings) to 78 s (22 atoms, 400 k-points) on 16 vCPUs, summing to 3.2 min.", "Our DFT code, r²SCAN relaxation, 5 runs (spin-polarised): from 12 s (11 atoms, 200 k-points, 5 steps) to 35 s (22 atoms, 400 k-points, 6 steps) on 16 vCPUs, summing to 95 s.", "Our DFT code, r²SCAN single point with band energies, 2 runs (22 atoms, 400 k-points, spin-polarised): 30 s (bands at 15 k-points) and 56 s (bands at 116 k-points) on 16 vCPUs (AMD EPYC).", "Our DFT code, r²SCAN single point with density of states (22 atoms, 72 k-points, 576-point k-mesh for the density of states, spin-polarised): 28 s on 16 vCPUs (AMD EPYC).", "Our DFT code, r²SCAN+SOC single point with density of states (22 atoms, 72 k-points, 576-point k-mesh for the density of states): 8.0 min on 16 vCPUs (AMD EPYC).", "Our DFT code, r²SCAN+SOC single point with band energies (22 atoms, 72 k-points, bands at 10 k-points): 2.2 min on 16 vCPUs (AMD EPYC).", "Together these used 4.6 vCPU-hours."]}}